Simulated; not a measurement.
{"formula": "Ag2MgF8", "space_group": "P2_1/c", "property": "relaxed structure and formation energy", "method": {"name": "r²SCAN", "program": "dft", "known_error": "On oxides and halides in our tests, it missed measured formation enthalpies by 0.07 eV per atom and volumes by 1% on average. Its competing phases and elements may have used any of our builds. Put on one zero, their energies agreed within 0.13 meV per atom in nine of ten, but about one magnetic run in fifty ended in another state."}, "notes": ["A learned potential took the relaxation's first steps, and DFT finished it. No distortion of lower symmetry was looked for, except any that an order of spins or orbitals brings, so the crystal may be unstable against one.", "The hull is built from a list of measured and predicted phases of these elements, in the same method. Most of those were relaxed by a learned potential and then loosely by DFT, which in a few left the potential's cell as it was.", "In our tests the cohesive energies of 22 transition metals missed by 0.4 eV per atom on average, and a compound carries its elements' errors in proportion.", "A label such as F1 counts that element's sites, in the structure's order.", "The formation energy is relative to fcc Ag, hcp Mg and F₂ molecules.", "Our list of phases has no other structure of this formula, so none was compared.", "In our tests on oxides and fluorides of Cu or Ag that is beyond divalent, the gap in r²SCAN was typically 45 to 65% narrower than HSE06's, which may itself be too wide."], "values": {"formation_energy_eV_per_atom": -1.894, "energy_above_hull_meV_per_atom": 0, "cohesive_energy_eV_per_atom": 3.21, "band_gap_eV": 1.59, "gap_is_direct": false, "least_direct_gap_eV": 1.61, "density_g_per_cm3": 4.45, "volume_Å3_per_atom": 13.29, "magnetic_order": "none", "dimensions_of_bonding": 3, "is_polar": false, "nearest_neighbours_Å": {"Ag–F": 1.9, "Mg–F": 1.97}, "neighbours": {"Ag": "6 F (4 at 1.90 to 1.94 and 2 at 2.65 to 2.72 Å) [AgF₄ square; 1 more F at 3.14 Å]", "Mg": "6 F (2 at 1.97 and 4 at 2.01 Å) [MgF₆ octahedron, angles 81 to 99°]", "F1": "1 Ag at 1.94 Å and 1 Mg at 2.01 Å", "F2": "1 Ag at 1.94 Å and 1 Mg at 1.97 Å", "F3": "1 Ag at 1.93 Å and 1 Mg at 2.01 Å", "F4": "3 Ag (1 at 1.90, 1 at 2.65 and 1 at 2.72 Å)"}, "shortest_distances_of_other_pairs_Å": {"Ag–Mg": 3.46, "Ag–Ag": 3.67}, "lowest_mixture_of_other_formulas": [{"formula": "AgF3", "space_group": "R-3c", "share_of_atoms": 0.727, "formation_energy_eV_per_atom": -1.162, "structure_is_from": "our own calculations"}, {"formula": "MgF2", "space_group": "P4_2/mnm", "share_of_atoms": 0.273, "formation_energy_eV_per_atom": -3.835, "structure_is_from": "the Materials Project"}], "energy_above_that_mixture_meV_per_atom": -3}, "structure": {"cell": {"a": 5.47, "b": 5.186, "c": 10.903, "beta": 108.99}, "sites": [["Ag", "4e", 0.3609, 0.2227, 0.3263], ["Mg", "2a", 0, 0, 0], ["F", "4e", 0.0601, 0.1381, 0.1795], ["F", "4e", 0.1585, 0.2013, 0.4425], ["F", "4e", 0.3334, 0.6908, 0.5306], ["F", "4e", 0.4389, 0.7305, 0.2871]], "relaxed_in": "r²SCAN", "before_relaxation": {"source": "a guess, made by putting other elements into another crystal's structure, and relaxing or resizing it with learned potentials", "space_group": "P2_1/c", "cell": {"a": 5.443, "b": 5.399, "c": 10.705, "beta": 109}, "sites": [["Ag", "4e", 0.3674, 0.2263, 0.3275], ["Mg", "2a", 0, 0, 0], ["F", "4e", 0.0635, 0.1467, 0.1791], ["F", "4e", 0.161, 0.2129, 0.4438], ["F", "4e", 0.3265, 0.6952, 0.5253], ["F", "4e", 0.4307, 0.7296, 0.2871]]}}, "notes_on_the_results": {"notes": ["Through its 6 F, Ag shares edges with 2 Ag, and corners with 2 Ag (Ag–F–Ag 150°) and 3 Mg. Through its 6 F, Mg shares corners with 6 Ag.", "The relaxed crystal is itself among the listed phases, one built by analogy with a form of MgAu₂F₈.", "No moments survive from a start with parallel spins.", "The band gap is indirect, from a point near k = (0.47, 0.46, 0.09) to the zone-boundary point k = (0.5, 0, 0). The least direct gap lies at a point near k = (0.5, 0.43, 0). Here k is in the reciprocal axes of the conventional cell."]}, "run_times": {"relaxation_and_ground_state": ["The learned potential PET-MAD, first guess at the structure, which DFT may not use (22 atoms): 12 s on 4 vCPUs (Intel Xeon).", "r²SCAN single point (22 atoms, 36 k-points, spin-polarised): 20 s on 4 vCPUs (AMD EPYC).", "r²SCAN single point (22 atoms, 140 k-points): 10 s on 16 vCPUs (AMD EPYC).", "r²SCAN relaxation (22 atoms, 36 k-points, 5 steps): 8 s on 16 vCPUs (AMD EPYC).", "r²SCAN single point with band energies, 3 runs (22 atoms, 36 k-points): from 10 s (bands at 39 k-points) to 14 s (bands at 56 k-points) on 16 vCPUs (AMD EPYC), summing to 38 s.", "Together these used 17 vCPU-minutes."]}}